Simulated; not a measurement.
{"material": "amorphous Y₇₁Si₂₉ oxide", "nominal_atomic_percent": {"O": 62.19, "Si": 10.96, "Y": 26.84}, "how_its_cells_were_made": "The learned potential PET-MAD-S 1.6 cooled 6 melts of about 100 atoms (starting temperature 3700 to 4200 K) at 82 to 92 K/ps, with its pressure corrected to DFT's, to 45% of their starting temperature, and then to 300 K in a few ps. VASP, in r²SCAN+rVV10 without spin, then relaxed each glass's atoms and volume at 0 K. Springs kept the hot anions from pairing. So fast a quench leaves more disorder than a real glass has, and the composition may really crystallise or unmix.", "cell": "Number 6 of 6. One cell's values scatter about the glass's.", "atoms_in_the_cell": {"O": 64, "Si": 11, "Y": 28}, "structure": {"method": "A learned potential's quench, last relaxed in r²SCAN+rVV10 by our DFT code.", "cubic_cell_side_angstrom": 11.159, "positions_angstrom": {"O": [[9.32, 2.91, 0.53], [1.97, 4.49, 2.83], [2.68, 8.64, 6.06], [4.55, 9.18, 2.83], [1.64, 7.26, 10.98], [2.8, 6.39, 7.77], [7.08, 7.58, 2.57], [7.96, 1.99, 6.57], [9.77, 0.66, 7.86], [4.09, 1.27, 4.81], [7.3, 6.55, 0.23], [4.15, 3.69, 7.83], [8.9, 8.57, 0.82], [4.47, 3.41, 1.17], [11.13, 2.3, 5.57], [8.52, 3.27, 8.98], [10.42, 5.55, 2.66], [2.46, 3.44, 5.45], [10.41, 2.93, 3.23], [11.16, 4.85, 7.45], [9.33, 0.15, 0.96], [6.17, 4.39, 6.1], [7.71, 7.8, 5.28], [10.05, 8.22, 3.34], [6.4, 1.35, 1.09], [7.03, 5.27, 3.75], [7.37, 0.62, 8.81], [7.29, 10.94, 3.44], [0.12, 9.49, 0.6], [6.93, 8.38, 8.28], [3.54, 0.59, 2.23], [6.26, 8.89, 0.32], [9.51, 10.13, 9.88], [2.87, 2.19, 9.61], [9.26, 6.75, 7.82], [4.59, 0.08, 10.05], [1.56, 9.74, 3.36], [5.73, 2.98, 10.14], [4.81, 4.07, 3.97], [10.71, 6.41, 5.43], [10.35, 5.63, 10.99], [4.05, 6.42, 3.07], [10.45, 9.3, 6.0], [1.63, 7.1, 2.63], [4.47, 6.21, 0.12], [1.18, 2.18, 0.64], [4.02, 8.56, 8.5], [0.28, 8.14, 8.7], [7.02, 2.62, 4.04], [5.38, 1.27, 7.15], [2.16, 6.06, 4.91], [3.03, 0.04, 8.0], [1.32, 1.37, 3.47], [0.1, 2.38, 9.32], [8.89, 4.83, 6.12], [6.98, 3.88, 1.09], [4.86, 7.1, 6.31], [7.78, 10.54, 6.49], [1.77, 0.09, 10.28], [5.21, 9.94, 5.6], [3.12, 9.62, 0.47], [1.72, 4.26, 10.32], [9.91, 0.5, 3.87], [6.28, 5.48, 8.87]], "Si": [[11.01, 1.64, 4.08], [3.51, 7.75, 7.14], [3.14, 0.55, 9.54], [2.51, 5.95, 3.35], [1.39, 2.64, 10.25], [10.02, 5.8, 6.76], [9.74, 9.9, 0.29], [6.35, 4.01, 4.51], [5.87, 2.78, 0.58], [8.22, 0.62, 7.42], [7.39, 7.97, 1.04]], "Y": [[8.35, 4.67, 10.62], [3.84, 5.0, 6.14], [8.9, 6.41, 3.95], [3.99, 4.36, 9.95], [5.05, 10.66, 1.1], [5.74, 7.39, 9.8], [1.84, 9.11, 9.78], [9.57, 9.01, 7.93], [0.78, 8.27, 4.79], [6.43, 3.02, 8.02], [5.69, 5.41, 1.92], [8.93, 9.75, 4.49], [6.28, 0.77, 5.12], [1.55, 11.11, 1.53], [9.28, 1.32, 10.09], [7.1, 6.48, 7.02], [8.34, 1.58, 2.44], [0.68, 6.08, 9.35], [5.55, 10.34, 7.95], [3.32, 1.88, 6.79], [3.38, 10.42, 4.24], [11.06, 3.94, 1.34], [3.29, 2.58, 3.19], [10.01, 2.86, 7.36], [10.96, 7.32, 1.4], [5.7, 8.19, 4.39], [0.58, 4.36, 4.76], [3.3, 7.76, 1.31]]}}, "density": {"method": "The volume that VASP's r²SCAN+rVV10 gave after the learned potential's quench.", "known_error": "It was 4% from the measured density (root mean square) in 45 oxide glasses and dense films.", "g_per_cm3": 4.57}, "thermal_conductivity": {"method": "Calculated by the harmonic theory of Allen and Feldman, in r²SCAN+rVV10 without spin, by our plane-wave PAW DFT code. That relaxed the cell's atoms again at its volume, to 0.003 eV/Å, and found its force constants by perturbation theory, at 500 eV and Γ. They were interpolated to 4×4×4 wavevectors, with the long-ranged forces of the Born charges. A mode's diffusivity sums its couplings to the others by the heat flux, and we gave that sum's delta function a Gaussian's standard deviation of 1.1 meV, which is four spacings of the lower half of the modes. The modes have Bose–Einstein statistics, and the structure is frozen at every temperature. Anharmonicity, the long free paths of sound waves, any electrons' heat and a film's interfaces are left out.", "known_error": "It usually reads low, and it failed its check on films. For about 55 bulk oxide glasses at room temperature, it gave a median 0.8 of the measured value, and 0.65 to 1.1 for eight in ten. About a quarter of those were measured as diffusivities, which we multiplied by our own heat capacities. For 19 oxide and nitride films the median was 0.8 too, but that range was 0.5 to 1.6, and it predicted the changes between one laboratory's films no better than assuming none. In–Zn and In–Ga–Zn oxides read 0.45 to 0.75, and no oxide of Hf or Zr could be checked. Other temperatures are nearly unchecked, and the cold values can be much lower still, as Si₃N₄'s was at 100 K.", "at_300_k_w_per_m_k": 0.827, "along_x_y_and_z_at_300_k_w_per_m_k": [0.779, 0.904, 0.796], "by_temperature_w_per_m_k": {"100 K": 0.453, "150 K": 0.609, "200 K": 0.711, "250 K": 0.779, "300 K": 0.827, "400 K": 0.884, "500 K": 0.917, "600 K": 0.936}}, "dielectric_response": {"method": "Perturbation theory in r²SCAN+rVV10 by our DFT code, on a shifted 2×2×2 mesh, with the ions' part from the harmonic modes at Γ. One soft mode can dominate that part in a cell.", "known_error": "These weren't themselves checked against measurements. In 356 oxide cells both constants were a median 2% above those of a method in VASP, whose static constant erred by about 25% against measured oxides. That one was 1.6 to 1.8 times too high for five of nine films with much La or Zr, and only 0.4 to 0.6 of the four highest measured constants, those of Nb₂O₅, SrTa₂O₆, LaLuO₃ and a bismuth borate.", "electronic_dielectric_constant": 3.47, "static_dielectric_constant": 15.1, "mean_born_charges_e": {"O": -2.14, "Si": 3.07, "Y": 3.69}}, "run_times": ["r²SCAN+rVV10 relaxation, perturbation theory with a field and Allen–Feldman sums in our DFT code (103 atoms): 559 s on 16 vCPUs (AMD EPYC)."]}